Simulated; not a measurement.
{"formula": "La2MnAu3Ge4", "space_group": "P-4m2", "property": "plasma frequency and Fermi velocity", "method": {"name": "r²SCAN", "program": "The DFT code and BoltzTraP2 26.3.1", "known_error": "In our tests on 28 metals, its plasma frequencies missed the measured ones by 13% in the median and were mostly too high, most of all in the magnets Fe and FeSn, at 1.7 and 2.6 times the measured."}, "notes": ["BoltzTraP2 interpolated the bands from 4356 irreducible k-points. The sums over the Fermi surface are at 300 K, without spin–orbit coupling. The plasma frequency is Drude's, unscreened. All electrons are taken to have one mean free path λ, which isn't calculated. Correlations that make electrons heavier are left out.", "These are the figures of the magnetic order that is given, and can change much with that order.", "The remaining notes are on the crystal's structure and ground state.", "r²SCAN can give a metal moments that are too large, or that the real one lacks, and can choose the wrong order."], "caution": "The crystal's structure or ground state is in some doubt; see the notes after the results.", "structure": {"cell": {"a": 4.41, "c": 10.719}, "sites": [["La", "2g", 0, 0.5, 0.2515], ["Mn", "1a", 0, 0, 0], ["Au", "1b", 0.5, 0.5, 0], ["Au", "2g", 0, 0.5, 0.6309], ["Ge", "1c", 0.5, 0.5, 0.5], ["Ge", "1d", 0, 0, 0.5], ["Ge", "2g", 0, 0.5, 0.8676]], "relaxed_in": "r²SCAN", "starting_structure": "a calculated one from the Alexandria database"}, "values": {"plasma_frequency_eV": 3.22, "rms_fermi_velocity_1e5_m_per_s": 5.77, "resistivity_times_mean_free_path_1e-16_ohm_m2": 30.5, "lowest_plasma_frequency_eV": 2.28, "highest_plasma_frequency_eV": 3.6, "resistivity_times_mean_free_path_along_best_axis_1e-16_ohm_m2": 24.2, "resistivity_times_mean_free_path_along_worst_axis_1e-16_ohm_m2": 63.7, "spin_polarisation_of_current_percent": 55}, "ground_state": {"method": "r²SCAN", "program": "dft", "energy_above_hull_meV_per_atom": 10, "magnetic_order": "ferromagnetic", "kind_of_order_is_decided_in_this_method": false}, "notes_on_the_results": {"notes": ["The plasma frequency is 3.60 eV in the ab plane and 2.28 along c, with a root mean square of 3.22.", "The resistivity times λ is 24.2 × 10⁻¹⁶ Ω m² in the ab plane and 63.7 along c, with a harmonic mean of 30.5.", "The mean plasma frequency is 2.84 eV for the majority spin and 1.52 eV for the minority spin, which add in squares. In these sums the two spins have 0.14 and 0.11 states per eV and atom, with root-mean-square velocities of 6.74 and 4.15 × 10⁵ m/s. With one relaxation time, the current's spin polarisation is 55%, in favour of the majority spin.", "The remaining notes are on the crystal's structure and ground state.", "The magnetic order is undecided, since the lowest states are too close to rank with confidence."]}, "run_times": {"this_property": ["r²SCAN single point with band energies, 20 runs (10 atoms, 512 k-points, spin-polarised): from 32 s (bands at 105 k-points) to 93 s (bands at 622 k-points) on 16 vCPUs (AMD EPYC), summing to 23 min.", "BoltzTraP2, band interpolation and Boltzmann transport, 5 runs (10 atoms, 11 bands): from 6 s (50 irreducible k-points) to 26 s (1,560 irreducible k-points) on 4 vCPUs (AMD EPYC), summing to 60 s.", "BoltzTraP2, band interpolation and Boltzmann transport (10 atoms, 11 bands, 4,356 irreducible k-points): 3.8 min on 32 vCPUs (AMD EPYC).", "Together these used 8.2 vCPU-hours."]}}